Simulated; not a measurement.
{"formula": "EuIr2P2", "space_group": "P3_221", "property": "phonon spectrum", "method": {"name": "harmonic phonons by finite displacements in r²SCAN", "program": "The DFT code for the forces and phonopy 4.13 for the interpolation, with our own scripts for the force constants and sums", "known_error": "In our tests of r²SCAN on magnetic insulators, mostly with a U, the highest optical frequency at Γ, without any longitudinal shift, was typically 1% from the measured one and at worst 35% (17 crystals), and the entropy, which lacks the spins' part, up to 22% too low (4)."}, "notes": ["The force constants are from frozen waves at 6 distinct wavevectors, on a superlattice that is at least 13 Å across.", "Its magnetic state has less symmetry than its space group, as has any distortion that comes with it, which can split modes, and where it makes two kinds of one named point, the softer is listed.", "The LO–TO splitting is from Born charges and ε∞ found by perturbation theory with PBEsol+U, on the crystal as relaxed in PBEsol+U, with a U of 8.8 eV on Eu, so the longitudinal modes and the highest frequency are less sure than the rest.", "The sums over the modes are given whether or not the crystal survives to each temperature, and leave out anharmonicity, thermal expansion and the spins' part.", "An instability between the calculated wavevectors could be missed, as could a weak one to a uniform strain.", "The Debye temperature is that of a Debye spectrum with the same mean frequency, and can lie far from the usual one, which rests on the sound waves.", "The dispersion's lines are in the reciprocal axes of the conventional cell, and run from Γ up to the wave that doubles the primitive cell. A point with * is interpolated, which is least sure for the lowest branches, and can make a real mode imaginary. At ζ = 0 the longitudinal modes have their shift for that direction. The moments make some equivalent directions unlike. Each line is only one of those, and its indices don't say which.", "The values leave out spin–orbit coupling.", "The remaining notes are on the crystal's structure and ground state.", "r²SCAN can make the volume of a compound of divalent Eu 5% too small.", "r²SCAN puts europium's filled 4f states too high, so the real gap may be much wider than r²SCAN's.", "The ground state's band edges weren't searched for again with spin–orbit coupling, so its gap with that may be too wide. The ground state's two gaps alone don't show whether spin–orbit coupling has inverted the bands.", "With spin–orbit coupling a gap in r²SCAN is usually too narrow, unless the bands are inverted, so it needn't be nearer the real one than the gap without.", "r²SCAN can choose the wrong magnetic order, or give one to a crystal that really has none."], "structure": {"cell": {"a": 6.679, "c": 7.08}, "sites": [["Eu", "3a", 0.3964, 0, "2/3"], ["Ir", "3a", 0.8687, 0, "2/3"], ["Ir", "3b", 0.4882, 0, "1/6"], ["P", "6c", 0.1194, 0.7797, 0.0433]], "relaxed_in": "r²SCAN", "starting_structure": "a calculated one from the Materials Project"}, "values": {"has_imaginary_modes": false, "highest_frequency_cm-1": 522, "optical_frequencies_at_gamma_cm-1": [85, 85, 91, 92, 92, 93, 97, 97, 97, 107, 107, 108, 114, 118, 118, 126, 130, 130, 138, 148, 151, 151, 174, 174, 283, 290, 290, 305, 305, 318, 334, 339, 339, 344, 344, 359, 445, 460, 460, 496, 505, 505], "frequencies_at_zone_boundary_cm-1": {"M": [47, 48, 64, 74, 79, 81, 86, 89, 96, 98, 100, 103, 103, 105, 109, 112, 116, 118, 121, 126, 133, 139, 146, 148, 152, 174, 179, 285, 286, 290, 304, 306, 315, 329, 340, 341, 352, 353, 367, 446, 457, 473, 482, 503, 517], "A": [48, 59, 59, 60, 87, 89, 89, 89, 93, 93, 98, 103, 103, 108, 110, 110, 113, 113, 120, 120, 139, 139, 147, 148, 159, 159, 183, 281, 281, 298, 306, 318, 318, 333, 335, 342, 342, 361, 361, 448, 470, 470, 488, 488, 522], "L": [58, 61, 65, 74, 75, 84, 86, 88, 92, 94, 96, 96, 102, 107, 110, 114, 118, 123, 126, 128, 131, 138, 144, 146, 159, 161, 183, 288, 290, 294, 300, 308, 317, 329, 331, 340, 350, 363, 365, 444, 463, 469, 492, 505, 508]}, "dispersion_cm-1": {"(ζ, 0, 0)": {"ζ = 0": [0, 0, 0, 85, 86, 91, 92, 92, 93, 97, 97, 98, 107, 108, 109, 114, 118, 120, 126, 130, 130, 138, 148, 151, 152, 174, 176, 283, 290, 290, 305, 305, 318, 334, 339, 342, 344, 359, 364, 445, 460, 469, 496, 505, 505], "ζ = 1/4*": [26, 36, 58, 74, 82, 86, 88, 92, 94, 96, 99, 102, 104, 107, 111, 111, 116, 117, 122, 128, 131, 142, 146, 150, 152, 174, 177, 284, 289, 290, 305, 306, 314, 331, 340, 343, 347, 356, 366, 445, 459, 471, 487, 504, 513], "ζ = 1/2": [47, 48, 64, 74, 79, 81, 86, 89, 96, 98, 100, 103, 103, 105, 109, 112, 116, 118, 121, 126, 133, 139, 146, 148, 152, 174, 179, 285, 286, 290, 304, 306, 315, 329, 340, 341, 352, 353, 367, 446, 457, 473, 482, 503, 517]}, "(ζ, ζ, 0)": {"ζ = 0": [0, 0, 0, 85, 86, 91, 92, 92, 93, 97, 97, 98, 107, 108, 109, 114, 118, 120, 126, 130, 130, 138, 148, 151, 152, 174, 176, 283, 290, 290, 305, 305, 318, 334, 339, 342, 344, 359, 364, 445, 460, 469, 496, 505, 505], "ζ = 1/3*": [39, 60, 60, 69, 83, 83, 84, 89, 89, 98, 100, 100, 105, 105, 110, 114, 119, 119, 125, 125, 133, 144, 144, 144, 147, 177, 177, 286, 287, 287, 300, 312, 312, 329, 340, 340, 353, 353, 366, 446, 462, 462, 494, 494, 519], "ζ = 1/2": [47, 48, 64, 74, 79, 81, 86, 89, 96, 98, 100, 103, 103, 105, 109, 112, 116, 118, 121, 126, 133, 139, 146, 148, 152, 174, 179, 285, 286, 290, 304, 306, 315, 329, 340, 341, 352, 353, 367, 446, 457, 473, 482, 503, 517]}, "(0, 0, ζ)": {"ζ = 0": [0, 0, 0, 85, 85, 92, 92, 92, 93, 97, 97, 103, 107, 107, 108, 118, 118, 120, 126, 130, 130, 138, 148, 151, 151, 174, 174, 283, 290, 290, 305, 305, 319, 339, 339, 344, 344, 351, 359, 459, 460, 460, 496, 505, 505], "ζ = 1/4*": [29, 31, 55, 74, 82, 87, 89, 91, 93, 95, 103, 103, 104, 109, 109, 111, 115, 117, 123, 124, 138, 140, 147, 151, 153, 165, 181, 282, 283, 295, 307, 311, 320, 330, 341, 342, 347, 354, 361, 452, 462, 471, 491, 494, 517], "ζ = 1/2": [48, 59, 59, 60, 87, 89, 89, 89, 93, 93, 98, 103, 103, 108, 110, 110, 113, 113, 120, 120, 139, 139, 147, 148, 159, 159, 183, 281, 281, 298, 306, 318, 318, 333, 335, 342, 342, 361, 361, 448, 470, 470, 488, 488, 522]}}, "density_of_states": {"bin_width_cm-1": 40, "percent_of_modes": [1, 9, 29, 16, 4, 0, 0, 13, 10, 3, 0, 7, 7, 0]}, "mean_frequency_cm-1": 215, "mean_frequency_by_element_cm-1": {"Eu": 95, "Ir": 133, "P": 358}, "debye_temperature_of_the_mean_frequency_K": 413, "widest_gap_cm-1": 98, "branch_groups": [{"branches": 27, "range_cm-1": [0, 183], "kinetic_energy_percent": {"Ir": 63, "Eu": 33}}, {"branches": 6, "range_cm-1": [281, 320], "kinetic_energy_percent": {"P": 95}}, {"branches": 6, "range_cm-1": [328, 367], "kinetic_energy_percent": {"P": 90}}, {"branches": 6, "range_cm-1": [444, 522], "kinetic_energy_percent": {"P": 95}}], "zero_point_energy_meV_per_atom": 40.1, "vibrational_free_energy_meV_per_atom": {"50 K": 39, "100 K": 36, "200 K": 18, "298 K": -10, "600 K": -135, "1000 K": -360}, "vibrational_entropy_J_per_K_mol_atoms": {"50 K": 3.7, "100 K": 11.0, "200 K": 22.7, "298 K": 31.1, "600 K": 47.5, "1000 K": 60.0}, "isochoric_heat_capacity_J_per_K_mol_atoms": {"50 K": 7.3, "100 K": 13.7, "200 K": 19.8, "298 K": 22.2, "600 K": 24.2, "1000 K": 24.7}, "isochoric_specific_heat_at_298_K_J_per_g_K": 0.186, "mean_on_site_force_constant_N_per_m": {"Eu": 90, "Ir": 254, "P": 254}, "rms_displacement_along_one_axis_at_298_K_Å": {"Eu": 0.084, "Ir": 0.066, "P": 0.07}, "rms_displacement_along_one_axis_at_0_K_Å": {"Eu": 0.036, "Ir": 0.029, "P": 0.043}, "rms_displacement_by_axis_at_298_K_Å": {"Eu": {"c": 0.082, "perpendicular to c": 0.085}, "Ir": {"c": 0.061, "perpendicular to c": 0.069}, "P": {"c": 0.067, "perpendicular to c": 0.071}}}, "ground_state": {"method": "r²SCAN", "program": "dft", "energy_above_hull_meV_per_atom": 0, "magnetic_order": "antiferromagnetic"}, "notes_on_the_results": {"notes": ["The optical frequencies at Γ are without the shift of the longitudinal modes, which takes none above the highest.", "The zone's boundary is listed only where a wave doubles the cell. The softest mode there has 66% of its kinetic energy on Ir and 28% on Eu.", "The forces are those of its calculated antiferromagnetic order at 0 K."]}, "run_times": {"this_property": ["r²SCAN single point, 214 runs (spin-polarised): from 1.9 min (30 atoms, 108 k-points) to 9.6 min (60 atoms, 54 k-points) on 16 vCPUs (AMD EPYC), summing to 19 h.", "PBEsol+U single point (30 atoms, 24 k-points, spin-polarised): 79 s on 4 vCPUs (AMD EPYC).", "PBEsol+U single point, 2 runs (30 atoms, spin-polarised): 47 s (72 k-points) and 65 s (80 k-points) on 16 vCPUs (AMD EPYC).", "PBEsol+U relaxation (30 atoms, 45 k-points, spin-polarised, 5 steps): 73 s on 16 vCPUs (AMD EPYC).", "PBEsol+U single point with band energies, 3 runs (30 atoms, 72 k-points, spin-polarised): from 2.6 min (bands at 91 k-points) to 3.0 min (bands at 90 k-points) on 16 vCPUs (AMD EPYC), summing to 8.2 min.", "PBEsol+U DFPT permittivity and Born charges with their ground state (30 atoms, 72 k-points, 144-point k-mesh for the density and further k-points of its own for the field's response, spin-polarised): 24 min on 32 vCPUs (Intel Xeon).", "phonopy, phonon spectrum and thermal properties from given force constants (15 atoms): 6 s on 4 vCPUs (AMD EPYC).", "phonopy, phonon density of states from given force constants (15 atoms): 4 s on 4 vCPUs (AMD EPYC).", "phonopy, phonon dispersion from given force constants (15 atoms): 2 s on 4 vCPUs (AMD EPYC).", "Together these used 322 vCPU-hours."]}}